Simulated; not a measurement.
{"formula": "Co2ZnGe", "space_group": "P4/mmm", "property": "relaxed structure and formation energy", "method": {"name": "r²SCAN", "program": "dft", "known_error": "On magnetic metals in our tests, it missed measured formation enthalpies by 0.08 eV per atom and volumes by 2% on average. Its competing phases and elements may have used any of our builds. Put on one zero, their energies agreed within 0.13 meV per atom in nine of ten, but about one magnetic run in fifty ended in another state."}, "notes": ["A learned potential took the relaxation's first steps, and DFT finished it. No distortion of lower symmetry was looked for, except any that an order of spins or orbitals brings, so the crystal may be unstable against one.", "The hull is built from a list of measured and predicted phases of these elements, in the same method. Most of those were relaxed by a learned potential and then loosely by DFT, which in a few left the potential's cell as it was.", "In our tests the cohesive energies of 22 transition metals missed by 0.4 eV per atom on average, and a compound carries its elements' errors in proportion.", "The states at the Fermi level are averaged over about 0.1 eV.", "The formation energy is relative to ferromagnetic fcc Co (lower in r²SCAN than its usual form), hcp Zn and diamond Ge.", "r²SCAN puts the magnetic metals Cr, Fe and Co too low in energy beside many of their compounds, so one that has been made can seem unstable, most of all where that element is among its competing phases. In our tests, the formation energies of CoSb, Co₂P, Zr₂Co, HfCo₂, FeGe, FeSi and Cr₃Si lay about 0.1 to 0.2 eV per atom above measured ones, but those of Pt's alloys with Cr or Fe (CrPt₃, FePt, FePt₃ and Fe₃Pt) lay about as far below.", "r²SCAN can give a metal moments that are too large, or that the real one lacks, and can choose the wrong order."], "caution": "Some of these results are doubtful; see the notes after them.", "values": {"formation_energy_eV_per_atom": 0.007, "energy_above_hull_meV_per_atom": 88, "cohesive_energy_eV_per_atom": 3.69, "band_gap_eV": 0.0, "states_at_fermi_level_per_eV_per_atom": 0.33, "unenhanced_sommerfeld_coefficient_mJ_per_K2_per_mol_of_atoms": 0.78, "density_g_per_cm3": 9.13, "volume_Å3_per_atom": 11.63, "magnetic_order": "antiferromagnetic", "kind_of_order_is_decided_in_this_method": true, "net_moment_μB_per_formula_unit": 0.0, "dimensions_of_bonding": 3, "is_polar": false, "nearest_neighbours_Å": {"Co–Ge": 2.42, "Co–Zn": 2.53}, "neighbours": {"Co": "4 Ge at 2.42 Å, 4 Zn at 2.53 Å and 5 Co (1 at 2.71 and 4 at 2.84 Å)", "Zn": "8 Co at 2.53 Å, 4 Zn at 2.84 Å and 2 Ge at 2.89 Å", "Ge": "8 Co at 2.42 Å, 4 Ge at 2.84 Å and 2 Zn at 2.89 Å"}, "lowest_mixture_of_other_formulas": [{"formula": "CoGe", "space_group": "Pnma", "share_of_atoms": 0.5, "formation_energy_eV_per_atom": -0.104, "structure_is_by_analogy": true}, {"formula": "Co2Zn3", "space_group": "P4_132", "share_of_atoms": 0.417, "formation_energy_eV_per_atom": -0.069, "structure_is_from": "our own calculations"}, {"formula": "Co", "share_of_atoms": 0.083}], "energy_above_that_mixture_meV_per_atom": 88}, "structure": {"cell": {"a": 2.838, "c": 5.777}, "sites": [["Co", "2g", 0, 0, 0.2658], ["Zn", "1c", 0.5, 0.5, 0], ["Ge", "1d", 0.5, 0.5, 0.5]], "relaxed_in": "r²SCAN", "before_relaxation": {"source": "a calculated one from the Open Quantum Materials Database", "space_group": "P4/mmm", "cell": {"a": 2.882, "c": 5.754}, "sites": [["Co", "2g", 0, 0, 0.2662], ["Zn", "1c", 0.5, 0.5, 0], ["Ge", "1d", 0.5, 0.5, 0.5]]}}, "notes_on_the_results": {"notes": ["Another structure of this formula, one from the Materials Project in space group Fm-3m, lies 38 meV per atom below the crystal. That structure has a formation energy of −0.031 eV per atom and 11.5 Å³ per atom, and is listed with 4 atoms in its primitive cell. On its own mesh of k-points, that structure's gap is zero in r²SCAN. The Materials Project or the COD lists a sample in that space group.", "In its magnetic order, a distortion strains the crystal by up to 1.5%, which is averaged out in the structure that is given."]}, "run_times": {"relaxation_and_ground_state": ["The learned potential PET-OMat, first guess at the structure, which DFT may not use (4 atoms): 9 s on 4 vCPUs (Intel Xeon).", "r²SCAN single point, 18 runs: from 8 s (4 atoms, 968 k-points, light settings) to 27 s (8 atoms, 500 k-points, spin-polarised, light settings) on 4 vCPUs (Intel Xeon), summing to 5.0 min.", "r²SCAN single point (8 atoms, 864 k-points, spin-polarised): 7 s on 16 vCPUs (AMD EPYC).", "r²SCAN relaxation (4 atoms, 810 k-points, spin-polarised, 6 steps): 24 s on 4 vCPUs (Intel Xeon).", "r²SCAN relaxation, 4 runs (spin-polarised): from 8 s (8 atoms, 400 k-points, 6 steps) to 34 s (8 atoms, 400 k-points, 8 steps) on 16 vCPUs, summing to 78 s.", "r²SCAN single point with band energies (8 atoms, 864 k-points, bands at 353 k-points, spin-polarised): 10 s on 16 vCPUs (AMD EPYC).", "Together these used 48 vCPU-minutes."]}}